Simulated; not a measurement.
{"formula": "Hf4Fe7Ge6", "space_group": "Im-3m", "property": "electric field gradients and quadrupole couplings", "method": {"name": "r²SCAN", "program": "dft", "known_error": "In our tests on 74 crystals, none a known magnet or with a U, 83 quadrupole couplings lay typically 10% from the measured ones, but small ones can be far off, and in four salts with nearly degenerate d orbitals Fe's Mössbauer splittings were mostly 1.6 to 3 times too large."}, "notes": ["The gradients are for atoms at rest. Vzz is the tensor's principal value of largest size. A coupling is the size of eQVzz/h, for the isotope's tabulated quadrupole moment Q (Stone, IAEA, INDC(NDS)-0833, 2021). A site's number counts its element's sites in the structure's order.", "Spin–orbit coupling is left out, which can move the gradients at and beside Hf. In our tests it moved some heavy elements' by next to nothing, and Bi's in Bi₂Se₃ by over half.", "The remaining notes are on the crystal's structure and ground state.", "r²SCAN puts the magnetic metals Cr, Fe and Co too low in energy beside many of their compounds, so one that has been made can seem unstable, most of all where that element is among its competing phases.", "r²SCAN can give a metal moments that are too large, or that the real one lacks, and can choose the wrong order."], "caution": "Some of these results are doubtful; see the notes after them.", "structure": {"cell": {"a": 7.928}, "sites": [["Hf", "8c", 0.25, 0.25, 0.25], ["Fe", "2a", 0, 0, 0], ["Fe", "12d", 0.25, 0, 0.5], ["Ge", "12e", 0.3127, 0, 0]], "relaxed_in": "r²SCAN", "starting_structure": "a calculated one from the Alexandria database"}, "values": {"sites": {"Hf": {"Vzz_1e21_V_per_m2": 31.9, "asymmetry": 0.05, "isotope": "177Hf", "quadrupole_coupling_size_MHz": 2600, "highest_NQR_line_MHz": 557}, "Fe1": {"Vzz_1e21_V_per_m2": 4.72, "asymmetry": 0.32}, "Fe2": {"Vzz_1e21_V_per_m2": 1.81, "asymmetry": 0.05}, "Ge": {"Vzz_1e21_V_per_m2": 5.42, "asymmetry": 0.16, "Vzz_axis": "along ⟨100⟩ (towards a neighbouring Fe)", "isotope": "73Ge", "quadrupole_coupling_size_MHz": 25.7, "highest_NQR_line_MHz": 4.27}}}, "ground_state": {"method": "r²SCAN", "program": "dft", "energy_above_hull_meV_per_atom": 71, "magnetic_order": "antiferromagnetic", "kind_of_order_is_decided_in_this_method": false}, "notes_on_the_results": {"notes": ["By Löwdin's projections, Ge's p orbital along the axis of Vzz holds 0.98 electrons, and the two across it 1.11 each on average. These counts move charge from anions to cations, so they compare only between sites with like neighbours, and to about 0.03 electron. In our tests an imbalance of under 0.2 electron followed the gradient poorly.", "At Hf, Fe1 and Fe2, a coarser mesh of k-points may change the gradient by up to a quarter, or by 0.04 × 10²¹ V/m² where it is small.", "The gradients are those of the magnetic state, whose order, uneven filling of the orbitals or slight distortion can give a site a gradient or an asymmetry that the structure's symmetry forbids. Where it makes a site's atoms differ, the largest is given. Vzz runs from +3.73 to +5.42 at Ge and from −1.77 to +1.81 at Fe2. An NQR line leaves out the hyperfine field of that order, which would split it.", "The remaining notes are on the crystal's structure and ground state.", "The magnetic order is undecided, since the lowest states are too close to rank with confidence.", "A non-collinear magnetic order, of which none was calculated, is likely to be lower.", "In its magnetic order, a distortion strains the crystal by up to 0.4% and shifts atoms by up to 0.02 Å, which is averaged out in the structure that is given."]}, "run_times": {"this_property": ["r²SCAN single point with electric field gradients, with its SCF unconverged, 4 runs (34 atoms, spin-polarised): from 6.7 min to 15 min (both of those: 108 k-points) on 16 vCPUs, summing to 46 min.", "r²SCAN single point with electric field gradients, 2 runs (34 atoms, spin-polarised): 7.4 min (108 k-points) and 11 min (200 k-points) on 32 vCPUs (AMD EPYC).", "r²SCAN single point, with its SCF unconverged (34 atoms, 256 k-points, spin-polarised): 12 min on 16 vCPUs (AMD EPYC).", "r²SCAN single point (34 atoms, 256 k-points, spin-polarised): 26 min on 32 vCPUs (Intel Xeon).", "Together these used 40 vCPU-hours."]}}